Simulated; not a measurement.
{"formula": "MnSeS", "space_group": "R3m", "property": "one free layer's structure and bands, and the energy to peel it off the crystal", "method": {"name": "r²SCAN+rVV10", "program": "dft", "known_error": "Layers with moments or a Hubbard U are all but untested against measurement, and in our tests of r²SCAN+rVV10 on others its exfoliation energies lay within the wide scatter of measurements for three crystals and 35% under the one measurement for a fourth, the gaps of 11 monolayers were on average a fifth narrower than tunnelling spectra give on a substrate (which itself narrows them), and the ionisation energies of three dichalcogenides were within 0.15 eV of the usual values on a substrate, so that with the narrow gaps their affinities came out 0.4 to 0.6 eV too large, while wide-gap BN's ionisation energy was 1.5 eV too small."}, "notes": ["A layer's two faces differ, and the crystal's layers all point one way, so the free layer's energy includes that of the field across it, which the crystal lacks.", "The gap is called direct or indirect in the zone of the layer's magnetic cell.", "Here k is in the reciprocal vectors of the layer's cell.", "The layer is polar, so its ionisation energies and affinities are for its lower face and then its upper one, by the heights in its structure.", "The layer's values leave out spin–orbit coupling.", "The free layer keeps the order of spins that it has within the crystal, and no other was tried.", "The crystal's spins or orbitals distort it. The bulk structure given here averages that out, but the layer keeps it, and its strain and contacts are counted from the distorted crystal.", "The shortest contact between the crystal's layers is Se–S.", "The layer was relaxed with about 14 Å of vacuum between its images, keeping its symmetry, and wasn't tested for distortions or unstable vibrations. Its cell is converged to about 0.3% by its stress, with any steps made between relaxations in fixed cells.", "The space group and the ground state are the bulk crystal's, as are the sizes of the errors in the later notes, though their warnings about the method hold for the layer too.", "The remaining notes are on the crystal's structure and ground state.", "A non-collinear magnetic order, of which none was calculated, may be lower.", "r²SCAN+rVV10 can choose the wrong magnetic order, or give one to a crystal that really has none."], "caution": "Some of these results are doubtful; see the notes after them.", "structure": {"free_layer": {"layer_group_in_its_standard_setting": "pm11", "cell": {"a": 3.435, "b": 11.804, "gamma": 90.0}, "columns": ["element", "x", "y", "height_Å", "moment_within_its_sphere_μB"], "atoms": [["Mn", 0.5, 0.2516, -0.112, 3.02], ["Mn", 0.5, 0.7517, -0.112, -3.02], ["Mn", 0.0, 0.4979, -0.098, -3.0], ["Mn", 0.0, 0.9979, -0.098, 3.0], ["Se", 0.0, 0.167, 1.346, -0.18], ["Se", 0.0, 0.667, 1.346, 0.18], ["Se", 0.5, 0.4171, 1.389, 0.04], ["Se", 0.5, 0.9171, 1.389, -0.04], ["S", 0.0, 0.3324, -1.389, -0.02], ["S", 0.0, 0.8324, -1.389, 0.02], ["S", 0.5, 0.0824, -1.342, -0.1], ["S", 0.5, 0.5824, -1.342, 0.1]], "relaxed_in": "r²SCAN+rVV10"}, "bulk_crystal": {"cell": {"a": 3.421, "c": 17.693}, "sites": [["Mn", "3a", 0, 0, 0], ["Se", "3a", 0, 0, 0.2501], ["S", "3a", 0, 0, 0.7381]], "relaxed_in": "r²SCAN+rVV10", "starting_structure": "a calculated one from the Alexandria database"}}, "values": {"exfoliation_energy_meV_per_Å2": 20.0, "exfoliation_energy_meV_per_atom": 68, "exfoliation_energy_from_a_better_stacking_meV_per_Å2": 20.2, "layer_band_gap_eV": 0.35, "layer_gap_is_direct": false, "layer_least_direct_gap_eV": 0.55, "layer_valence_top_at": "Γ", "layer_conduction_bottom_at": "a point near k = (0.25, 0.5)", "layer_ionisation_energy_eV": [5.82, 5.24], "layer_electron_affinity_eV": [5.48, 4.9], "layer_step_in_vacuum_level_eV": 0.58, "layer_magnetic_order": "antiferromagnetic", "layer_thickness_between_outermost_nuclei_Å": 2.78, "layer_strain_when_freed_percent": 0.0, "layer_spacing_in_the_crystal_Å": 5.9, "shortest_contact_between_layers_Å": 3.68}, "ground_state": {"method": "r²SCAN+rVV10", "program": "dft", "energy_above_hull_meV_per_atom": 8, "magnetic_order": "antiferromagnetic"}, "notes_on_the_results": {"notes": ["By an estimate from runs of rigid layers, the crystal would gain 0.2 meV/Å² by sliding its layers to another stacking.", "Where the edges lie is less sure than the gap, since other valleys may come close.", "The layer's gap in HSE06 isn't given, since that is set up only for a layer with a gap of its own whose two faces' vacuum levels differ by under 0.5 eV.", "The cell given is the layer's magnetic one, with 2 times the area of its chemical cell.", "The remaining notes are on the crystal's structure and ground state.", "The crystal's relaxation began in space group Cm with 3 atoms in the primitive cell, and ended within 0.03 Å of the higher symmetry of space group R3m.", "In its magnetic order, a distortion strains the crystal by up to 0.4% and shifts atoms by up to 0.02 Å, which is averaged out in the structure that is given.", "Calculated moments can open a gap as narrow as this crystal's in one that is really a metal, as r²SCAN's do in TaSe₂, though a real gap may also be wider."]}, "run_times": {"this_property": ["r²SCAN+rVV10 single point, 11 runs (12 atoms, spin-polarised): from 9 s (27 k-points, cell with vacuum) to 26 s (189 k-points) on 16 vCPUs (AMD EPYC), summing to 4.0 min.", "r²SCAN+rVV10 relaxation in a fixed cell, 3 runs (12 atoms, 27 k-points, spin-polarised, cell with vacuum): from 15 s to 20 s (both of those: 4 steps) on 16 vCPUs (AMD EPYC), summing to 55 s.", "r²SCAN+rVV10 single point with band energies, 2 runs (12 atoms, 27 k-points, spin-polarised, cell with vacuum): 46 s (bands at 44 k-points) and 69 s (bands at 82 k-points) on 16 vCPUs (AMD EPYC).", "Together these used 1.8 vCPU-hours."]}}